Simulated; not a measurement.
{"formula": "BaEr2CoO5", "space_group": "Immm", "property": "magnetic ordering temperature, exchange couplings and magnons", "method": {"name": "r²SCAN linear response, with a classical Monte Carlo", "program": "Our DFT code and UppASD 6.0.2", "known_error": "On insulators it came within a fifth of the measured ordering temperature for 10 of 16 in our first test, but within a quarter for only 3 of 11 in a second, where it gave 0.5 to 5 times the measured one."}, "notes": ["The spins are turned slightly, with all the electrons free to relax, and the energy is mapped on E = −Σ J e·e over pairs of unit vectors, so a positive J favours parallel spins.", "The magnons are from linear spin-wave theory without anisotropy.", "The response is on a k-mesh of 72 points, with 192 empty bands and a smearing of 0.05 eV.", "The response leaves out the U with which the crystal was relaxed.", "The Curie–Weiss temperature is much rougher than an ordering temperature, and can have the wrong sign where couplings compete.", "A coupling's neighbours are the number of such pairs that an atom of its first site has, on average.", "With the same couplings, quantum spins S would have mean-field and Curie–Weiss temperatures (S + 1)/S times as large as these classical ones.", "The remaining notes are on the crystal's structure and ground state.", "A real form can lie above another if it is made at high pressure or temperature. DFT can also misrank two forms, as r²SCAN puts rutile above anatase, and hcp Co above bcc.", "Er is calculated as trivalent, with its 4f electrons held in the core, so their moment and levels are left out. Its PAW file is pslibrary's, regenerated with an added f projector that was set by agreement with VASP.", "In our tests on oxides, the gap in r²SCAN with a U missed measured ones by 0.5 eV on average, and was about as often too wide as too narrow.", "r²SCAN+U can choose the wrong magnetic order, or give one to a crystal that really has none."], "caution": "Some of these results are doubtful; see the notes after them.", "structure": {"cell": {"a": 3.73, "b": 5.725, "c": 11.378}, "sites": [["Ba", "2a", 0, 0, 0], ["Er", "4j", 0.5, 0, 0.2963], ["Co", "2c", 0.5, 0.5, 0], ["O", "2d", 0.5, 0, 0.5], ["O", "8l", 0, 0.2405, 0.3478]], "relaxed_in": "r²SCAN+U (U = 2.3 eV on Co)", "starting_structure": "a measured one from the Crystallography Open Database"}, "values": {"neel_temperature_without_4f_moments_K": null, "mean_field_temperature_without_4f_moments_K": 342, "curie_weiss_temperature_without_4f_moments_K": -333, "model_keeps_the_order": true, "magnon_bandwidth_meV": 62, "fastest_magnon_speed_km_per_s": 35, "slowest_magnon_speed_km_per_s": 0.42, "mean_spins_with_what_they_induce_μB": {"Co": 2.9}, "chief_couplings": [{"pair": "Co–Co", "distance_Å": 3.73, "neighbours": 2, "spins": "opposed", "J_meV": -43.4}, {"pair": "Co–Co", "distance_Å": 6.64, "neighbours": 8, "spins": "half opposed", "J_meV": -0.09}, {"pair": "Co–Co", "distance_Å": 7.46, "neighbours": 2, "spins": "parallel", "J_meV": 0.8}]}, "ground_state": {"method": "r²SCAN+U", "program": "our DFT code", "energy_above_hull_meV_per_atom": 17, "magnetic_order_without_4f_moments": "antiferromagnetic"}, "notes_on_the_results": {"notes": ["In this calculation it is an insulator. The 4f spins of Er are left out, since those electrons are held in the core. So these results are for the other spins alone. In the real crystal the 4f spins couple to those, which can change the order, its temperature and its magnons, most where the other spins' own couplings are weak.", "All of one atom's couplings add up to: Co +88.4 meV. In such a sum each counts as positive where it favours this order. The model fades them out between 7 and 14 Å, and each sum is of the faded ones, though the chief couplings are given whole. In the model, parallel spins lie 87 meV per spin above this order, with the structure held.", "In the model this order is stable against every small turn, so no spiral, canting or other order lies lower.", "In a classical Monte Carlo (UppASD) it orders at 21 K, against 342 K in mean field. Its couplings of over a twentieth of the strongest join the spins only into chains. The Monte Carlo's figure then rests on what little holds the order together, and on the shape of the sample that was simulated, so it isn't given as a value. Whether and where the real crystal orders would also depend on quantum fluctuations and on the anisotropy, which is left out.", "The remaining notes are on the crystal's structure and ground state.", "The crystal lies 17 meV per atom above another structure of this formula, a measured one (COD 2002618) in space group Pnma."]}, "run_times": {"this_property": ["Our DFT code, r²SCAN single point (18 atoms, 72 k-points, spin-polarised, light settings): 20 s on 16 vCPUs (Intel Xeon).", "Our DFT code, r²SCAN single point with exchange couplings (18 atoms, 72 k-points, spin-polarised): 2.6 min on 16 vCPUs (AMD EPYC).", "UppASD, classical Heisenberg Monte Carlo temperature scan with the model's ground state and spin waves (2 spins and 100 couplings per cell, supercells of some thousands of spins): 29 s on 16 vCPUs (AMD EPYC).", "Together these used 55 vCPU-minutes."]}}